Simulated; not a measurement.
{"formula": "Mg2VN3", "space_group": "Cmc2_1", "property": "point defect", "of": {"defect": "O on N's site", "site": ["N", "8b", 0.1484, 0.1839, 0.5824]}, "method": {"name": "r²SCAN supercell at one k-point, searched from several starting structures in PBEsol, relaxed in VASP, given its energies by single points in our DFT code, corrected for its size, and set against HSE06's band edges", "program": "VASP 6.6.1 for the supercells' structures, with our DFT code for their energies, our DFT code for the band edges and the permittivity, and pydefect 0.10.1 for the correction", "known_error": "Twenty donors' levels were 0.15 eV from measured ones on average, but the seven deeper than 0.1 eV were 0.4 off and the worst 1.4; formation energies were 0.5 eV off for Schottky and Frenkel pairs, nearly all in halides, and a like calculation of neutral oxygen vacancies was 0.8 eV off. All those tests but the oxygen vacancies' had VASP's energies for the supercells, and not our DFT code's. The cells weren't relaxed again in our DFT code, which would usually change the energies only slightly. A capture's relaxation and emission peak are more sensitive to that."}, "notes": ["Charges from +1 to −1 were calculated, in a supercell of 72 atoms whose images lie 9.8 Å apart. There, at one mean-value k-point, away from Γ, VASP relaxed eleven defect structures with PBEsol, and then, with r²SCAN, the best at each charge that the defect held. A relaxation stops, often at its first step in the second functional, once it is predicted to gain under 4 meV more in the first or 8 meV in the second, and that gain is counted. One that runs out of steps may have up to 50 meV left. The size correction (after Kumagai and Oba) uses a static permittivity of 10.4 to 14.4 by axis. Of two sites it is on the one that is lowest at a charge of +1, by 0.49 eV in PBEsol. Its other charges were started only there, and on another site its levels may differ.", "The remaining notes are on the crystal's structure and ground state.", "The gap in r²SCAN is typically 20 to 30% too narrow, by our tests."], "caution": "Some of these results are doubtful; see the notes after them.", "values": {"host_band_gap_eV": 3.06, "stable_charges": [1, 0], "further_charges_may_be_stable": true, "transition_levels": [{"charges": "+1/0", "above_valence_band_eV": 2.33, "below_conduction_band_eV": 0.72, "kind": "electron localised at the defect"}], "formation_energy_with_fermi_level_at_valence_band_top_eV": {"+1": -1.25, "0": 1.08}, "formation_energy_with_fermi_level_in_mid_gap_eV": 0.28, "growth_for_these_energies": {"favours_the_defect": "most", "chemical_potentials_from_elements_at_0_K_eV": {"O": -4.85, "N": -1.03}, "in_equilibrium_with": ["solid MgO from the Materials Project", "solid VN from the Materials Project"]}, "unpaired_electrons": {"+1": 0, "0": 1}, "capture_of_a_carrier": {"charge_before": 0, "captures": "hole", "zero_phonon_line_eV": 2.33, "relaxation_energy_eV": 0.54, "mean_phonon_energy_meV": 87, "huang_rhys_factor": 6.2, "classical_barrier_to_nonradiative_capture_eV": 1.48, "emission_peak_if_radiative_eV": 1.79, "emission_width_at_300_K_eV": 0.53}}, "structure": {"cell": {"a": 9.849, "b": 5.788, "c": 5.05}, "sites": [["Mg", "8b", 0.1648, 0.1661, 0], ["V", "4a", 0, 0.3361, 0.4943], ["N", "4a", 0, 0.3641, 0.1296], ["N", "8b", 0.1484, 0.1839, 0.5824]], "relaxed_in": "r²SCAN", "starting_structure": "a calculated one from the Materials Project"}, "ground_state": {"method": "r²SCAN", "program": "our DFT code", "energy_above_hull_meV_per_atom": 0, "magnetic_order": "none"}, "notes_on_the_results": {"notes": ["Aligned by the mean electrostatic potential, HSE06's valence-band top lies 0.51 eV below r²SCAN's, and its conduction-band bottom 0.38 eV above r²SCAN's, whose gap is 2.17 eV with the supercell's settings. Unless it is said below, a deep level stays put while those edges move, so its depth changes by that edge's shift.", "The formation energies and levels are from single points in our DFT code with r²SCAN, at the same k-point, on the structures that VASP relaxed: the perfect cell's and the defect's at charges of +1 and 0, and also as the trapped electron distorts it. The elements' energies are our DFT code's too, as the chemical potentials are. The structures, the spins, the orbitals that decide which states count and the relaxation that follows a capture are VASP's. So are r²SCAN's own gap and band edges above.", "At the level (+1/0) the electron is localised on a single V (one with 3 N and 1 O neighbours). Its energy is taken from the orbital that it fills, in the distorted cell with that orbital empty, since r²SCAN would spread it out, and moves with the conduction-band bottom from r²SCAN to HSE06. It isn't known whether the defect can turn negative, since no starting structure put a second electron into the first one's distortion.", "At a charge of +1, it has 1 V at 1.85 Å and 3 Mg at 2.06 to 2.10 Å, where N had 1 V at 1.76 Å and 3 Mg at 2.07 to 2.12 Å. At a charge of 0 the defect has the localised electron. 73% of its orbital is on one V, with 7% on another V nearby. The first V's 3 bonds to N, of 1.74 to 1.82 Å, lengthen by between 0.02 and 0.09 Å, and its bond to O, of 1.85 Å, lengthens by 0.04 Å.", "At a charge of 0 the defect can capture a hole from the valence-band top, which frees 2.33 eV. The atoms then move, by 0.9 amu^½ Å in mass-weighted distance, and give 0.54 eV to phonons, so the emission peaks at 1.79 eV. Of that relaxation, 0.17 eV is the correction for the cell's size, mostly for the ions' polarisation beyond it. The motion and its forces are only those within the cell. By the forces that set off that motion, the phonons' mean energy is 87 meV, and so the Huang–Rhys factor is 6.2. That makes the band 0.51 eV wide at half its height in the cold, and 0.53 eV at 300 K. The two states' parabolas cross 1.5 eV up, which is the classical barrier to capture without light. Any error in HSE06's gap passes into these energies. Stiff modes rule the phonons' mean energy, so the Huang–Rhys factor is a lower bound. In our tests in GaN, this method's emission peaks were 0.15 to 0.9 eV too low.", "At a charge of −1 the extra electrons spread widely from each of the search's usual starting structures that settled in PBEsol, whose conduction band lies too low. So four distorted starting structures were relaxed again at a k-point where that band lies 0.19 eV higher. None gave a settled structure with those electrons localised in the gap. A DX centre isn't ruled out.", "N₂ and O₂ are taken as no richer than at 1000 K and 1 bar, and all else is at 0 K. With the Fermi level less than 1.25 eV above the valence-band top its energy is below zero, so it would form until it had pushed the Fermi level back.", "Only the nearest neighbours are listed, so longer bonds may be left out. HSE06 often makes so wide a gap too narrow, by a few tenths of an eV or, in the widest, by over 2 eV, so levels may lie further from one edge or both than is given, and one just inside the true gap may be missed. The edges' error also passes into the formation energies of charged states, and of those with a shallow or localised carrier."]}, "run_times": {"this_property": ["Our DFT code, r²SCAN single point, 5 runs: from 5 s (12 atoms, 72 k-points) to 49 s (72 atoms, 1 k-point, spin-polarised) on 4 vCPUs (Intel Xeon), summing to 1.7 min.", "Our DFT code, HSE06 single point with band energies (12 atoms, 64 k-points, bands at 4 k-points): 47 s on 16 vCPUs (Intel Xeon).", "Our DFT code, r²SCAN single point with band energies (12 atoms, 126 k-points, bands at 4 k-points): 15 s on 4 vCPUs (Intel Xeon).", "Our DFT code, r²SCAN DFPT Γ-point phonons, permittivity and Born charges with their ground state (12 atoms, 96 k-points, further k-points of its own for the field's response): 87 s on 4 vCPUs (Intel Xeon Platinum 8175M).", "pydefect, finite-size charge corrections, 15 runs: 2 to 4 s each on 4 vCPUs (AMD EPYC), summing to 34 s.", "Our DFT code, r²SCAN single point with band energies (12 atoms, 126 k-points, bands at 16 k-points): 13 s on 4 vCPUs (Intel Xeon).", "Its runs, timed or not, include those on the perfect crystal, and any on an element, but not those behind its hull of competing phases."]}}